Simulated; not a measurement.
{"formula": "LaY3Ni8", "space_group": "R3m", "property": "relaxed structure and formation energy", "method": {"name": "r²SCAN", "program": "dft", "known_error": "On alloys and other crystals with few anions or none in our tests, it missed measured formation enthalpies by 0.05 eV per atom and volumes by 1.5% on average. Its competing phases and elements may have used any of our builds. Put on one zero, their energies agreed within 0.13 meV per atom in nine of ten, but about one magnetic run in fifty ended in another state."}, "notes": ["A learned potential took the relaxation's first steps, and DFT finished it. No distortion of lower symmetry was looked for, except any that an order of spins or orbitals brings, so the crystal may be unstable against one.", "The hull is built from a list of measured and predicted phases of these elements, in the same method. Most of those were relaxed by a learned potential and then loosely by DFT, which in a few left the potential's cell as it was.", "In our tests the cohesive energies of 22 transition metals missed by 0.4 eV per atom on average, and a compound carries its elements' errors in proportion.", "The states at the Fermi level are averaged over about 0.1 eV.", "A label such as Y1 counts that element's sites, in the structure's order.", "The formation energy is relative to double hcp La, hcp Y (ferromagnetic in r²SCAN, unlike the real metal; the moments lower that metal by about 40 meV per Y atom) and ferromagnetic fcc Ni.", "Our list of phases has no other structure of this formula, so none was compared."], "structure": {"cell": {"a": 5.069, "c": 24.827}, "sites": [["La", "3a", 0, 0, 0], ["Y", "3a", 0, 0, 0.1257], ["Y", "3a", 0, 0, 0.5004], ["Y", "3a", 0, 0, 0.6249], ["Ni", "3a", 0, 0, 0.3123], ["Ni", "3a", 0, 0, 0.8128], ["Ni", "9b", 0.1662, 0.8338, 0.3976], ["Ni", "9b", 0.1684, 0.8316, 0.8947]], "relaxed_in": "r²SCAN", "before_relaxation": {"source": "a calculated one from the Alexandria database", "space_group": "R3m", "cell": {"a": 5.112, "c": 25.111}, "sites": [["La", "3a", 0, 0, 0], ["Y", "3a", 0, 0, 0.1255], ["Y", "3a", 0, 0, 0.5], ["Y", "3a", 0, 0, 0.6244], ["Ni", "3a", 0, 0, 0.3121], ["Ni", "3a", 0, 0, 0.8126], ["Ni", "9b", 0.1663, 0.8337, 0.3973], ["Ni", "9b", 0.1683, 0.8317, 0.8945]]}}, "values": {"formation_energy_eV_per_atom": -0.333, "energy_above_hull_meV_per_atom": 16, "cohesive_energy_eV_per_atom": 4.79, "band_gap_eV": 0.0, "states_at_fermi_level_per_eV_per_atom": 0.37, "unenhanced_sommerfeld_coefficient_mJ_per_K2_per_mol_of_atoms": 0.88, "density_g_per_cm3": 7.89, "volume_Å3_per_atom": 15.35, "magnetic_order": "none", "dimensions_of_bonding": 3, "is_polar": true, "nearest_neighbours_Å": {"Ni–Ni": 2.51, "Y–Ni": 2.92, "La–Ni": 2.97}, "neighbours": {"La": "12 Ni (3 at 2.97 and 9 at 3.00 Å) and 4 Y (3 at 3.10 and 1 at 3.12 Å)", "Y1": "12 Ni (3 at 2.92, 6 at 2.96 and 3 at 2.97 Å), 3 Y at 3.10 Å and 1 La at 3.12 Å", "Y2": "12 Ni (3 at 2.94, 6 at 2.95 and 3 at 2.97 Å) and 4 Y (1 at 3.09 and 3 at 3.10 Å)", "Y3": "12 Ni (3 at 2.97, 6 at 2.99 and 3 at 3.01 Å), 1 Y at 3.09 Å and 3 La at 3.10 Å", "Ni1": "6 Ni (3 at 2.54 and 3 at 2.57 Å), 3 Y at 2.97 Å and 3 La at 2.97 Å [icosahedron]", "Ni2": "6 Ni at 2.51 Å and 6 Y at 2.97 Å [icosahedron]", "Ni3": "6 Ni at 2.51 to 2.57 Å, 4 Y (1 at 2.94, 2 at 2.96 and 1 at 3.01 Å) and 2 La at 3.00 Å [icosahedron]", "Ni4": "6 Ni (3 at 2.51, 1 at 2.54 and 2 at 2.56 Å), 5 Y (1 at 2.92, 2 at 2.95 and 2 at 2.99 Å) and 1 La at 3.00 Å [icosahedron]"}, "lowest_mixture_of_other_formulas": [{"formula": "Y15Ni32", "space_group": "F-43m", "share_of_atoms": 0.783, "formation_energy_eV_per_atom": -0.371, "structure_is_from": "the Materials Project"}, {"formula": "La7Ni16", "space_group": "I-42m", "share_of_atoms": 0.128, "formation_energy_eV_per_atom": -0.278, "structure_is_from": "the Materials Project"}, {"formula": "LaNi", "space_group": "Cmcm", "share_of_atoms": 0.089, "formation_energy_eV_per_atom": -0.264, "structure_is_from": "the Materials Project"}], "energy_above_that_mixture_meV_per_atom": 16}, "notes_on_the_results": {"notes": ["The relaxed crystal is itself among the listed phases, one from Alexandria.", "No lower state came from starting with parallel spins."]}, "run_times": {"relaxation_and_ground_state": ["The learned potential PET-OMat, first guess at the structure, which DFT may not use (12 atoms): 7 s on 4 vCPUs (Intel Xeon).", "r²SCAN single point, 5 runs (12 atoms): from 21 s (196 k-points, light settings) to 50 s (500 k-points) on 4 vCPUs (AMD EPYC), summing to 2.7 min.", "r²SCAN relaxation (12 atoms, 242 k-points, 5 steps): 12 s on 16 vCPUs (AMD EPYC).", "r²SCAN single point with band energies (12 atoms, 256 k-points, bands at 150 k-points): 18 s on 16 vCPUs (AMD EPYC).", "Together these used 19 vCPU-minutes."]}}